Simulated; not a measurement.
{"material": "amorphous SiO₂/largely crystalline HfO₂ with an oxide layer of 50% Ba and 50% La, at 3.6×10¹⁴ cations/cm²", "family": "thinner and thicker dipole layers between amorphous silica and largely crystalline hafnia", "design": {"dopant": "La", "codopant": "Ba", "share": 50, "cations": 4}, "added_cations_1e14_per_cm2": {"Ba": 1.81, "La": 1.81}, "method": "Learned potentials made this structure. NEP89 quenched the two films, and PET-MAD relaxed them, and then, with every mass set to 25 u, melted the middle of the stack at 5000 K, held it at 3200 K for 4.5 ps, cooled it to 1400 K in 9 ps and then to 100 K, and relaxed it. r²SCAN at 500 eV (PAW, Γ point, dipole correction) then relaxed it for up to 12 steps, towards 0.12 eV/Å. Atoms tagged 0 stayed where the potentials put them, and those tagged 2 moved as one body. The undoped stacks' and crystalline oxides' values were calculated beforehand in the DFT code, with the same PAW files. A threshold shift is the vacuum step of a blank, which is the same stack with a layer of HfO₂, less this stack's. The blank's layer has as many cations as this one. What HSE06 adds to the blank is taken from a blank with eight. No cell was tested for whether bonds still join the silica to the hafnia.", "check_against_measurements": "At this dose the method failed its check. With La, Al and Y, mean shifts from the blank were 0.165 V off, where predicting no shift gives 0.166, though the three came out in the measured order. From the stack with no layer, which wasn't the check's zero, they were 0.05 V off. The measured values were interpolated or scaled from other doses, and the other elements and quantities are unchecked at this one. No measured shift was compared for Ba. Measured with La alone, in other stacks: −55 mV for each 10¹⁴/cm² (Suarez-Segovia et al., IEEE Electron Device Letters), and −0.35 V from a cap of unknown dose (Sato et al., VLSI Symposium 2008).", "limits": "There is no silicon channel, gate metal or fixed charge, and the layer was put at the interface by hand. The potentials have no explicit long-range electrostatics. PET-MAD's energies favour large dipoles more than r²SCAN's do, so it probably exaggerates differences between layers. The slab's free faces can set its gap. The melt's height is fixed by an assumed volume for each oxide, which the added thickness mostly repeats.", "note": "This is one small glass. Its step scatters from glass to glass by 0.6 to 1.2 V, depending on the layer, so only the mean of many is a prediction. A state's shares are as the DFT code divides it among the atoms, and another division would give other shares.", "zero_of_the_shifts": "The blank only adds HfO₂ to HfO₂, which should shift nothing, yet its vacuum step lies 0.21 ± 0.05 V from that of the stack with no layer, for an unknown cause. So the zero of these shifts is unsure by about that much, and those from the blank were mostly more negative than the measured ones.", "threshold_shift_of_all_cells_V": {"mean": -0.642, "standard_error": 0.069, "cells": 128, "mean_from_the_stack_with_no_layer": -0.429}, "r2SCAN": {"vacuum_step_hafnia_less_silica_eV": -1.301, "slab_gap_eV": 4.255, "highest_filled_state_shares": {"O": 0.93, "Si": 0.0, "Hf": 0.05, "Ba": 0.01, "La": 0.0}, "lowest_empty_state_shares": {"O": 0.39, "Si": 0.0, "Hf": 0.61, "Ba": 0.0, "La": 0.0}, "threshold_shift_V": -0.11, "largest_force_left_eV_per_angstrom": 0.107, "dopants": {"Ba": {"effective_coordination_number": 5.43, "oxygen_bond_angstrom": 2.713, "share_of_its_oxygens_on_Si": 0.58, "share_of_its_oxygens_on_Hf": 0.58}, "La": {"effective_coordination_number": 4.68, "oxygen_bond_angstrom": 2.354, "share_of_its_oxygens_on_Si": 0.55, "share_of_its_oxygens_on_Hf": 0.55}}, "Si_O_Si_bridges": 42, "oxygens_on_one_Si": 12, "O_O_bonds": 0}, "structure_from_the_learned_potentials": {"cell_angstrom": [10.5, 10.5, 28.0], "elements": "O Si O Si O O Si Si O Si O Si O O O O Si O O O O Si Si O O O Si O O O O O Si O O O O Si O O O O Si O O Si Si Si O O O Si O O Si O O O O O O Si Si O O O O O Si Si Si Si O Hf O O Hf O O O Hf Hf O O O Hf O Hf O Hf O O Hf O O O O Hf O O O O O Hf Hf O O Hf Hf O O Hf Hf O Hf O O Hf O O O O O O O O Hf O Hf O Hf O O O O O O Hf O O O Hf Hf Hf Ba La La O O O O Ba O", "tags": "001110000111110001010111100110010101011101101011111100110110000000000011112222222112121111212222121111112121222222222121111222211122121211112111111111111", "positions_angstrom": [[10.264, 2.8, 5.309], [2.263, 7.018, 6.853], [4.568, 5.263, 11.947], [8.776, 2.995, 11.304], [4.166, 7.513, 10.644], [3.798, 2.827, 8.098], [10.419, 5.594, 7.348], [8.931, 3.667, 5.817], [3.517, 6.931, 5.85], [4.941, 6.827, 11.906], [5.819, 1.986, 9.698], [4.198, 2.28, 9.559], [7.614, 4.195, 11.545], [6.115, 9.97, 10.832], [2.628, 7.058, 8.434], [5.298, 7.05, 7.674], [6.586, 6.3, 8.266], [10.066, 3.667, 11.921], [7.691, 7.498, 8.331], [8.798, 6.385, 10.459], [1.378, 5.684, 6.67], [1.334, 6.366, 15.812], [9.783, 0.466, 12.239], [8.964, 2.6, 9.743], [0.274, 0.187, 10.941], [4.754, 1.205, 6.157], [3.985, 2.627, 6.494], [8.472, 1.496, 11.929], [4.168, 10.495, 19.32], [5.816, 10.239, 8.127], [1.142, 0.468, 5.939], [4.527, 7.643, 13.257], [9.658, 3.0, 8.379], [4.646, 5.734, 15.085], [2.437, 2.69, 5.945], [0.405, 7.637, 16.102], [10.167, 6.987, 8.125], [7.39, 5.689, 10.952], [3.511, 3.294, 10.597], [0.022, 1.258, 13.417], [7.506, 3.908, 5.031], [1.587, 8.354, 10.446], [5.514, 0.311, 9.654], [3.308, 9.922, 7.249], [4.03, 8.341, 15.725], [5.055, 7.336, 6.087], [0.554, 9.512, 9.844], [9.05, 7.446, 9.196], [6.372, 5.624, 9.705], [0.711, 2.582, 16.041], [9.565, 8.842, 9.754], [3.17, 4.526, 11.566], [1.452, 8.335, 6.345], [1.031, 9.946, 8.345], [2.674, 7.202, 10.029], [3.856, 0.683, 9.777], [5.306, 8.948, 5.863], [2.272, 5.762, 10.764], [6.603, 6.744, 11.966], [5.923, 6.235, 5.221], [10.247, 4.506, 8.531], [1.723, 9.815, 6.924], [6.281, 4.722, 5.792], [6.855, 5.044, 7.282], [4.933, 3.802, 5.864], [8.547, 2.899, 7.2], [9.44, 5.187, 6.127], [0.447, 2.175, 7.794], [0.943, 2.064, 6.224], [4.836, 10.209, 6.821], [3.889, 7.084, 14.713], [10.203, 3.825, 16.293], [6.18, 2.621, 17.053], [0.665, 9.567, 17.401], [0.648, 6.393, 22.905], [0.643, 8.835, 22.967], [9.397, 2.447, 22.544], [2.393, 6.442, 20.947], [4.143, 6.392, 22.904], [2.394, 1.195, 20.963], [2.394, 7.688, 22.536], [7.658, 3.918, 17.624], [1.02, 2.655, 19.169], [9.394, 9.167, 21.154], [7.852, 8.177, 15.673], [5.896, 2.447, 22.544], [4.11, 2.477, 18.58], [5.957, 1.339, 18.721], [9.15, 9.587, 12.839], [2.48, 6.573, 18.857], [5.891, 6.446, 20.946], [2.485, 0.251, 17.224], [0.647, 5.03, 21.429], [2.394, 3.913, 21.147], [7.645, 8.835, 22.969], [0.645, 3.592, 22.963], [7.532, 10.48, 19.221], [9.394, 7.691, 22.537], [5.825, 10.277, 17.256], [7.255, 7.789, 18.378], [7.668, 5.281, 19.334], [2.098, 8.378, 18.112], [0.677, 0.083, 19.29], [9.195, 6.649, 18.651], [4.145, 10.281, 21.445], [7.715, 2.534, 19.087], [9.397, 6.443, 20.95], [2.479, 1.393, 18.927], [7.646, 10.283, 21.447], [5.896, 3.917, 21.15], [7.646, 1.15, 22.922], [2.395, 2.445, 22.545], [0.645, 10.282, 21.446], [9.398, 3.913, 21.145], [7.648, 5.029, 21.426], [0.648, 1.148, 22.921], [4.143, 8.833, 22.965], [7.815, 9.57, 17.332], [4.146, 1.147, 22.92], [8.772, 3.336, 15.589], [4.057, 5.253, 19.218], [6.06, 5.234, 17.278], [8.787, 5.674, 17.009], [5.896, 9.171, 21.157], [7.648, 3.592, 22.96], [5.895, 1.199, 20.963], [5.894, 7.689, 22.536], [9.503, 0.633, 17.379], [9.478, 8.597, 14.656], [9.462, 6.898, 13.68], [4.144, 5.029, 21.428], [2.394, 9.168, 21.154], [9.553, 8.576, 18.096], [9.396, 1.194, 20.964], [2.36, 5.809, 16.954], [7.643, 6.394, 22.9], [0.328, 10.009, 15.437], [9.736, 1.808, 19.005], [0.579, 5.934, 19.149], [4.38, 7.734, 18.634], [4.144, 3.59, 22.961], [9.815, 1.278, 15.263], [3.986, 9.34, 17.506], [5.891, 6.464, 18.858], [7.315, 5.8, 14.792], [0.472, 5.502, 12.674], [4.199, 4.012, 16.818], [8.173, 0.103, 15.296], [9.718, 3.6, 17.86], [2.327, 4.194, 12.845], [2.259, 6.738, 14.487], [6.484, 10.049, 13.202], [0.408, 5.062, 15.433]]}, "structure_after_r2SCAN": {"cell_angstrom": [10.5, 10.5, 28.0], "elements": "O Si O Si O O Si Si O Si O Si O O O O Si O O O O Si Si O O O Si O O O O O Si O O O O Si O O O O Si O O Si Si Si O O O Si O O Si O O O O O O Si Si O O O O O Si Si Si Si O Hf O O Hf O O O Hf Hf O O O Hf O Hf O Hf O O Hf O O O O Hf O O O O O Hf Hf O O Hf Hf O O Hf Hf O Hf O O Hf O O O O O O O O Hf O Hf O Hf O O O O O O Hf O O O Hf Hf Hf Ba La La O O O O Ba O", "tags": "001110000111110001010111100110010101011101101011111100110110000000000011112222222112121111212222121111112121222222222121111222211122121211112111111111111", "positions_angstrom": [[10.264, 2.8, 5.309], [2.263, 7.018, 6.853], [4.684, 5.485, 12.019], [8.818, 3.075, 11.294], [4.261, 7.641, 10.58], [3.798, 2.827, 8.098], [10.419, 5.594, 7.348], [8.931, 3.667, 5.817], [3.517, 6.931, 5.85], [5.095, 7.033, 11.851], [5.96, 2.024, 9.566], [4.346, 2.353, 9.538], [7.614, 4.22, 11.548], [6.259, 10.066, 10.844], [2.628, 7.058, 8.434], [5.298, 7.05, 7.674], [6.586, 6.3, 8.266], [10.095, 3.8, 11.861], [7.691, 7.498, 8.331], [8.843, 6.351, 10.408], [1.378, 5.684, 6.67], [1.725, 6.616, 15.752], [9.933, 0.604, 12.206], [8.973, 2.616, 9.75], [0.332, 0.257, 10.873], [4.754, 1.205, 6.157], [3.985, 2.627, 6.494], [8.578, 1.59, 11.971], [4.567, 10.799, 19.256], [5.816, 10.239, 8.127], [1.142, 0.468, 5.939], [4.787, 7.94, 13.167], [9.658, 3.0, 8.379], [5.018, 6.068, 15.036], [2.437, 2.69, 5.945], [0.806, 7.883, 16.07], [10.167, 6.987, 8.125], [7.428, 5.706, 10.924], [3.834, 3.469, 10.571], [0.245, 1.429, 13.301], [7.506, 3.908, 5.031], [1.646, 8.398, 10.447], [5.616, 0.36, 9.655], [3.308, 9.922, 7.249], [4.392, 8.669, 15.635], [5.055, 7.336, 6.087], [0.58, 9.523, 9.842], [9.06, 7.454, 9.191], [6.379, 5.62, 9.704], [1.025, 2.812, 15.902], [9.599, 8.83, 9.788], [3.378, 4.645, 11.553], [1.452, 8.335, 6.345], [1.031, 9.946, 8.345], [2.761, 7.28, 10.015], [3.974, 0.779, 9.846], [5.306, 8.948, 5.863], [2.424, 5.838, 10.766], [6.747, 6.86, 11.889], [5.923, 6.235, 5.221], [10.247, 4.506, 8.531], [1.723, 9.815, 6.924], [6.281, 4.722, 5.792], [6.855, 5.044, 7.282], [4.933, 3.802, 5.864], [8.547, 2.899, 7.2], [9.44, 5.187, 6.127], [0.447, 2.175, 7.794], [0.943, 2.064, 6.224], [4.836, 10.209, 6.821], [4.225, 7.396, 14.646], [10.567, 4.076, 16.198], [6.571, 2.942, 17.002], [1.061, 9.878, 17.329], [1.068, 6.724, 22.841], [1.063, 9.165, 22.902], [9.817, 2.777, 22.48], [2.813, 6.773, 20.882], [4.563, 6.722, 22.839], [2.814, 1.525, 20.898], [2.814, 8.019, 22.471], [8.059, 4.233, 17.573], [1.425, 2.958, 19.074], [9.814, 9.498, 21.089], [8.206, 8.462, 15.582], [6.316, 2.777, 22.48], [4.512, 2.78, 18.541], [6.351, 1.66, 18.661], [9.344, 9.742, 12.864], [2.893, 6.897, 18.794], [6.311, 6.777, 20.881], [2.879, 0.562, 17.142], [1.067, 5.36, 21.364], [2.814, 4.243, 21.083], [8.065, 9.166, 22.904], [1.065, 3.922, 22.898], [7.951, 10.805, 19.15], [9.814, 8.021, 22.472], [6.203, 10.602, 17.207], [7.661, 8.106, 18.303], [8.084, 5.602, 19.269], [2.498, 8.7, 18.075], [1.083, 0.393, 19.226], [9.612, 6.965, 18.573], [4.565, 10.612, 21.38], [8.114, 2.849, 19.035], [9.817, 6.773, 20.885], [2.877, 1.692, 18.864], [8.066, 10.613, 21.382], [6.316, 4.248, 21.085], [8.066, 1.48, 22.857], [2.815, 2.775, 22.48], [1.065, 10.612, 21.381], [9.818, 4.243, 21.081], [8.068, 5.36, 21.362], [1.068, 1.478, 22.857], [4.563, 9.164, 22.9], [8.195, 9.888, 17.276], [4.566, 1.478, 22.856], [9.111, 3.662, 15.502], [4.484, 5.581, 19.156], [6.488, 5.569, 17.209], [9.198, 5.981, 16.946], [6.316, 9.502, 21.093], [8.068, 3.922, 22.895], [6.315, 1.529, 20.898], [6.314, 8.02, 22.471], [9.922, 0.927, 17.312], [9.86, 8.762, 14.616], [9.832, 7.068, 13.661], [4.564, 5.359, 21.363], [2.814, 9.498, 21.089], [9.953, 8.887, 18.011], [9.816, 1.524, 20.899], [2.764, 6.106, 16.901], [8.063, 6.725, 22.835], [0.64, 10.256, 15.361], [10.132, 2.103, 18.931], [0.995, 6.25, 19.089], [4.794, 8.035, 18.517], [4.564, 3.92, 22.896], [10.113, 1.516, 15.18], [4.379, 9.657, 17.435], [6.308, 6.788, 18.799], [7.647, 6.068, 14.734], [0.673, 5.519, 12.66], [4.603, 4.356, 16.811], [8.43, 0.456, 15.331], [10.108, 3.873, 17.769], [2.522, 4.214, 12.796], [2.62, 6.994, 14.42], [6.707, 10.247, 13.27], [0.816, 5.305, 15.384]]}, "run_times": ["melt and quench of 2 cells with the learned potential PET-MAD, 64 runs (153 atoms): 1,863 to 4,908 s each on 4 vCPUs (AMD EPYC, Intel Xeon).", "r²SCAN relaxation, 128 runs (153 atoms): 119 to 816 s each on 16 vCPUs (AMD EPYC, Intel Xeon).", "HSE06 single point, 4 runs (153 atoms): 329 to 444 s each on 16 vCPUs (AMD EPYC)."]}